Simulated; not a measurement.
{"formula": "FeIrPt2", "space_group": "Cmmm", "property": "electric field gradients and quadrupole couplings", "method": {"name": "r²SCAN", "program": "dft", "known_error": "These runs use the DFT code's usual PAW data, as the ground state did."}, "notes": ["The gradients are for atoms at rest. Vzz is the tensor's principal value of largest size. A coupling is the size of eQVzz/h, for the isotope's tabulated quadrupole moment Q (Stone, IAEA, INDC(NDS)-0833, 2021).", "Spin–orbit coupling is left out, which can move the gradients at and beside Ir and Pt. In our tests it moved some heavy elements' by next to nothing, and Bi's in Bi₂Se₃ by over half.", "We haven't compared a gradient at Pt with measurement, so the known error doesn't cover it.", "The gradients are those of the magnetic state, whose order, uneven filling of the orbitals or slight distortion can give a site a gradient or an asymmetry that the structure's symmetry forbids. Where it makes a site's atoms differ, the largest is given. An NQR line leaves out the hyperfine field of that order, which would split it.", "The remaining notes are on the crystal's structure and ground state.", "r²SCAN puts the magnetic metals Cr, Fe and Co too low in energy beside many of their compounds, so one that has been made can seem unstable, most of all where that element is among its competing phases.", "r²SCAN can give a metal moments that are too large, or that the real one lacks, and can choose the wrong order."], "caution": "Some of these results are doubtful; see the notes after them.", "structure": {"cell": {"a": 5.424, "b": 7.797, "c": 2.725}, "sites": [["Fe", "2a", 0, 0, 0], ["Ir", "2b", 0.5, 0, 0], ["Pt", "4f", 0.25, 0.25, 0.5]], "relaxed_in": "r²SCAN", "starting_structure": "a calculated one from the Alexandria database"}, "values": {"sites": {"Fe": {"Vzz_1e21_V_per_m2": -3.21, "asymmetry": 0.33}, "Ir": {"Vzz_1e21_V_per_m2": 3.01, "asymmetry": 0.67, "Vzz_axis": "along c (towards a neighbouring Ir)", "isotope": "191Ir", "quadrupole_coupling_size_MHz": 59.4, "highest_NQR_line_MHz": 31.8}, "Pt": {"Vzz_1e21_V_per_m2": -3.7, "asymmetry": 0.55}}}, "ground_state": {"method": "r²SCAN", "program": "dft", "energy_above_hull_meV_per_atom": 70, "magnetic_order": "ferromagnetic"}, "notes_on_the_results": {"notes": ["By Löwdin's projections in the DFT code, Ir's d orbitals hold 7.99 electrons, and dxy + dx²−y² − (dxz + dyz)/2 − dz² is +0.13, with z along the axis of Vzz. These counts move charge from anions to cations, so they compare only between sites with like neighbours, and to about 0.03 electron. A positive imbalance makes Vzz more positive, but uneven p orbitals, which aren't counted, often outweigh it.", "The gradient at Pt is what is left of large parts that cancel.", "The gradient at Ir is less sure than the known error says.", "At Fe and Pt, a coarser mesh of k-points may change the gradient by up to a quarter, or by 0.04 × 10²¹ V/m² where it is small."]}, "run_times": {"this_property": ["r²SCAN single point with electric field gradients (4 atoms, 17,400 k-points, spin-polarised): 75 s on 16 vCPUs (Intel Xeon).", "r²SCAN single point with electric field gradients on a coarser k-mesh as a check (4 atoms, 6,750 k-points, spin-polarised): 72 s on 16 vCPUs (Intel Xeon).", "r²SCAN single point (4 atoms, 3,456 k-points, spin-polarised): 40 s on 16 vCPUs (AMD EPYC).", "Together these used 50 vCPU-minutes."]}}